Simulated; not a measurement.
{"formula": "BaSe", "space_group": "Fm-3m", "property": "point defect", "of": {"defect": "Se vacancy"}, "method": {"name": "r²SCAN+rVV10 supercell at one k-point, searched from several starting structures in PBEsol, corrected for its size, and set against HSE06's band edges", "program": "VASP 6.6.1, with our DFT code for the band edges and the permittivity, and pydefect 0.10.1 for the correction", "known_error": "Seven anion vacancies' levels were 0.6 eV from measured ones on average; formation energies were 0.5 eV off for Schottky and Frenkel pairs, nearly all in halides, and a like calculation of neutral oxygen vacancies was 0.8 eV off."}, "notes": ["Charges from +2 to 0 were calculated, in a supercell of 54 atoms whose images lie 14.0 Å apart. There, at one mean-value k-point, away from Γ, VASP relaxed six defect structures with PBEsol, and then, with r²SCAN+rVV10, the best at each charge that the defect held. A relaxation stops, often at its first step in the second functional, once it is predicted to gain under 4 meV more in the first or 8 meV in the second, and that gain is counted. One that runs out of steps may have up to 50 meV left. The size correction (after Kumagai and Oba) uses a static permittivity of 11.9.", "The remaining notes are on the crystal's structure and ground state.", "The gap in r²SCAN+rVV10 is typically 20 to 30% too narrow, by our tests."], "caution": "Some of these results are doubtful; see the notes after them.", "structure": {"cell": {"a": 6.609}, "sites": [["Ba", "4a", 0, 0, 0], ["Se", "4b", 0.5, 0.5, 0.5]], "relaxed_in": "r²SCAN+rVV10", "starting_structure": "a measured one from the Crystallography Open Database"}, "values": {"host_band_gap_eV": 2.81, "stable_charges": [2, 1, 0], "further_charges_may_be_stable": true, "transition_levels": [{"charges": "+2/+1", "above_valence_band_eV": 1.44, "below_conduction_band_eV": 1.37}, {"charges": "+1/0", "above_valence_band_eV": 2.71, "below_conduction_band_eV": 0.1}], "formation_energy_with_fermi_level_at_valence_band_top_eV": {"+2": -3.7, "+1": -2.26, "0": 0.44}, "formation_energy_with_fermi_level_in_mid_gap_eV": -0.9, "growth_for_these_energies": {"favours_the_defect": "most", "chemical_potentials_from_elements_at_0_K_eV": {"Se": -4.79}, "in_equilibrium_with": ["elemental Ba"]}, "opposite_growth": {"chemical_potentials_from_elements_at_0_K_eV": {"Se": -0.14}, "in_equilibrium_with": ["solid BaSe₃ from the Materials Project"], "adds_to_formation_energy_eV": 4.65}, "unpaired_electrons": {"+2": 0, "+1": 1, "0": 0}, "capture_of_a_carrier": {"charge_before": 1, "captures": "hole", "zero_phonon_line_eV": 1.44, "relaxation_energy_eV": 0.55, "mean_phonon_energy_meV": 14, "huang_rhys_factor": 39.5, "classical_barrier_to_nonradiative_capture_eV": 0.35, "emission_peak_if_radiative_eV": 0.89, "emission_width_at_300_K_eV": 0.4}}, "ground_state": {"method": "r²SCAN+rVV10", "program": "our DFT code", "energy_above_hull_meV_per_atom": 0, "magnetic_order": "none"}, "notes_on_the_results": {"notes": ["Aligned by the mean electrostatic potential, HSE06's valence-band top lies 0.32 eV below r²SCAN+rVV10's, and its conduction-band bottom 0.26 eV above r²SCAN+rVV10's, whose gap is 2.23 eV with the supercell's settings. Unless it is said below, a deep level stays put while those edges move, so its depth changes by that edge's shift.", "At a charge of +2, its 6 nearest Ba (at first 3.30 Å away) move about 0.2 Å outwards. At a charge of +1, with one unpaired electron and 72% of the atoms' spin on six Ba, its 6 nearest Ba (at first 3.30 Å away) move about 0.05 Å outwards. At a charge of 0, its 6 nearest Ba (at first 3.30 Å away) move by under 0.05 Å on average.", "At a charge of +1 the defect can capture a hole from the valence-band top, which frees 1.44 eV. The atoms then move, by 3.8 amu^½ Å in mass-weighted distance, and give 0.55 eV to phonons, so the emission peaks at 0.89 eV. Of that relaxation, 0.19 eV is the correction for the cell's size, mostly for the ions' polarisation beyond it. The motion and its forces are only those within the cell. By the forces that set off that motion, the phonons' mean energy is 14 meV, and so the Huang–Rhys factor is 39. That makes the band 0.21 eV wide at half its height in the cold, and 0.40 eV at 300 K. The two states' parabolas cross 0.35 eV up, which is the classical barrier to capture without light. Any error in HSE06's gap passes into these energies. Stiff modes rule the phonons' mean energy, so the Huang–Rhys factor is a lower bound. In our tests in GaN, this method's emission peaks were 0.15 to 0.9 eV too low.", "No run was made at a negative charge, since the search stops where PBEsol shows no level of the defect's own for more electrons, so such a state isn't ruled out.", "With the Fermi level less than 2.26 eV above the valence-band top its energy is below zero, so it would form until it had pushed the Fermi level back.", "HSE06 often makes so wide a gap too narrow, by a few tenths of an eV or, in the widest, by over 2 eV, so levels may lie further from one edge or both than is given, and one just inside the true gap may be missed. The edges' error also passes into the formation energies of charged states, and of those with a shallow or localised carrier."]}, "run_times": {"this_property": ["Our DFT code, r²SCAN single point, 2 runs (2 atoms): 5 s (5×5×5 k-mesh) and 5 s (8×8×8 k-mesh) on 4 vCPUs (AMD EPYC).", "Our DFT code, r²SCAN single point with band energies, 4 runs (2 atoms): from 4 s (5×5×5 k-mesh, bands at 11 k-points) to 6 s (5×5×5 k-mesh, bands at 47 k-points) on 4 vCPUs (AMD EPYC), summing to 20 s.", "Our DFT code, HSE06 single point with band energies (2 atoms, 5×5×5 k-mesh, bands at 2 k-points): 10 s on 16 vCPUs (AMD EPYC).", "Our DFT code, r²SCAN DFPT Γ-point phonons, permittivity and Born charges with their ground state (2 atoms, 6×6×6 k-mesh, further k-points of its own for the field's response): 13 s on 4 vCPUs (AMD EPYC).", "pydefect, finite-size charge corrections, 8 runs: 2 to 3 s each on 4 vCPUs, summing to 17 s.", "Its runs, timed or not, include those on the perfect crystal, and any on an element, but not those behind its hull of competing phases."]}}